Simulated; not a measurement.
{"formula": "SmRh2", "space_group": "Fd-3m", "property": "relaxed structure and ground state", "method": {"name": "r²SCAN", "program": "VASP 6.6.1", "in_general": "The crystal is relaxed with density functional theory in VASP, a plane-wave PAW code, using r²SCAN, a meta-GGA functional, with spin. DFT starts from a learned potential's guess (PET-MAD or PET-OMat) where that lies near the starting structure, and from the starting structure too where the guess goes far. A few collinear magnetic orders are tried wherever a moment survives, and the relaxation keeps the starting symmetry unless such an order lowers it. All this is at 0 K, for perfectly ordered crystals, without zero-point energy, spin–orbit coupling, a Hubbard U or long-range dispersion forces. VASP gives the energies, forces and stresses, and our own optimiser moves the atoms and the cell, with the stress corrected for the finite cutoff.", "caveats": ["Holding 4f in the core leaves false steps in formation energy. Beyond La's own error against measurement, our sesquioxides in plain r²SCAN are bound too weakly by 0.4 eV for each Pr, 0.2 for Nd and 0.1 for Sm, Gd or Lu, and too strongly by 0.1 for Tb to Er and 0.25 for Tm.", "The steps are smaller in halides and alloys. The energy above competing phases mostly cancels these steps. A frozen 4f shell overstates the lanthanides' contraction. In our r²SCAN tests against measured cells, insulators' volumes were typically 2% too large with Pr or Nd and 1 to 2% too small with Dy to Tm, against 0.5% too large with Y, La or Lu.", "Our PAW files hold the 4f electrons of Sm in the core, as those of a trivalent ion, so its 4f moments and levels are left out unless a method treats that shell by name."]}, "notes": ["Sm is calculated as trivalent, with its 4f electrons held in the core, so their moment and levels are left out.", "Holding 4f in the core leaves false steps in formation energy. Beyond La's own error against measurement, our sesquioxides in plain r²SCAN are bound too weakly by 0.4 eV for each Pr, 0.2 for Nd and 0.1 for Sm, Gd or Lu, and too strongly by 0.1 for Tb to Er and 0.25 for Tm. The steps are smaller in halides and alloys. The energy above competing phases mostly cancels these steps. A frozen 4f shell overstates the lanthanides' contraction. In our r²SCAN tests against measured cells, insulators' volumes were typically 2% too large with Pr or Nd and 1 to 2% too small with Dy to Tm, against 0.5% too large with Y, La or Lu."], "structure": {"origin_choice": 2, "cell": {"a": 7.557}, "sites": [["Sm", "8a", 0.125, 0.125, 0.125], ["Rh", "16d", 0.5, 0.5, 0.5]], "relaxed_in": "r²SCAN", "starting_structure": "a measured one from the Crystallography Open Database", "before_relaxation": {"space_group": "Fd-3m", "origin_choice": 2, "cell": {"a": 7.54}, "sites": [["Sm", "8a", 0.125, 0.125, 0.125], ["Rh", "16d", 0.5, 0.5, 0.5]]}}, "values": {"volume_Å3_per_atom": 17.98, "density_g_per_cm3": 10.96, "band_gap_eV": 0.0, "magnetic_order_without_4f_moments": "none"}, "measured": ["Measured at an unlisted temperature: a = 7.540 Å (Zeitschrift für Metallkunde 64, 197, 1973; COD 1538084). The relaxed volume is 0.7% larger."], "notes_on_the_results": {"notes": ["Relaxed SmRh₂: space group Fd-3m, 6 atoms in the primitive cell, 17.98 Å³ per atom, 10.96 g/cm³", "Neighbours: Sm has 12 Rh at 3.13 Å and 4 Sm at 3.27 Å. Rh has 6 Rh at 2.67 Å and 6 Sm at 3.13 Å [icosahedron].", "Formation energy: −0.749 eV per atom, from rhombohedral Sm (space group R-3m) and fcc Rh (space group Fm-3m).", "Magnetism: no moments. No lower state came from starting with parallel spins. Sm's 4f moment is left out, since its 4f electrons are held in the core.", "Band gap (r²SCAN): none, so it is a metal. The density of states at the Fermi level, averaged over about 0.1 eV, is 0.45 per eV per atom."]}, "run_times": {"this_calculation": ["The learned potential PET-OMat, first guess at the structure, which DFT may not use (6 atoms): 7 s on 4 vCPUs (AMD EPYC).", "VASP, r²SCAN single point, 4 runs (6 atoms): from 52 s (6×6×6 k-mesh, light settings) to 1.9 min (6×6×6 k-mesh, spin-polarised, light settings) on 4 vCPUs (AMD EPYC), summing to 5.5 min.", "The learned potential PET-OMat, finite-difference Hessian to precondition DFT's relaxation (6 atoms): 11 s on 4 vCPUs (AMD EPYC).", "VASP, r²SCAN relaxation (6 atoms, 6×6×6 k-mesh, 2 steps): 2.2 min on 4 vCPUs (AMD EPYC).", "VASP, r²SCAN single point with band energies (6 atoms, 432 k-points, bands at 45 k-points): 2.4 min on 4 vCPUs (AMD EPYC).", "Together these used 42 vCPU-minutes."]}}